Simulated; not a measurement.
{"material": "amorphous Ba₃₉Al₃₅Si₂₆ oxide", "family": "silicate glasses and oxynitrides", "design": {"base": "Al", "second": "Si", "second_percent": 26, "third": "Ba", "third_percent": 39, "fourth": null, "fourth_percent": 0, "nitrogen": 0}, "nominal_atomic_percent": {"Al": 14.37, "Ba": 16.02, "O": 58.93, "Si": 10.68}, "method": "The learned potential PET-MAD-S 1.6 cooled 6 melts of about 98 atoms (starting temperature 3900 to 4500 K) at 85 to 99 K/ps, with its pressure corrected to DFT's, to 45% of their starting temperature, and then to 300 K in a few ps. r²SCAN+rVV10 then relaxed each glass's atoms and volume at 0 K. Springs kept the hot anions from pairing. So fast a quench leaves more disorder than a real glass has, and the composition may really crystallise or unmix. VASP then calculated the cells in r²SCAN+rVV10 at one k-point, without spin. A cell counts as relaxed if no force is over 0.15 eV/Å. A learned potential proposes how the ions follow a strain or a field, and directions in which it slides are pinned. That can leave one cell's modulus a fifth too high. The moduli are Voigt's averages, an upper bound. Neighbours are counted within 1.32 times the cation's usual distance to its three nearest anions, and their means are over the cations. The mean bond length averages each kind of bond's median. The formation energy is from the elements' crystals and molecules, whose runs had their own cutoff and k-meshes, with no correction. The electrons' responses are plain r²SCAN's. The spectrum is of independent electrons on a finer mesh, with the empty bands raised by HSE06's shift. Tauc's line is fitted where α is 30,000 to 200,000 per cm, and no gap is given where it ends well below the cells' lowest transitions. The index is at 633 nm, from ε∞ in a finite field, with that spectrum's dispersion.", "check_against_measurements": {"summary": "Against measurements on dense films and bulk glasses of oxides and oxynitrides, this method's mean error, and its root-mean-square error in a change, were: density 1% low and 5% (45 cases); Young's modulus 18% low and 21% (29 cases); index 1% high and 3% (34 cases); dielectric constant κ 3% low and 37% (76 cases); Tauc gap 13% low and 23% (31 cases, and 1 with no value). Over amorphous materials of all sorts, they were 1% high and 2% for 50 bond lengths, and 1% high and 13% for 53 coordination numbers. No formation energy or thermal conductivity was compared.", "properties": {"density": {"bar": "met", "least_change_taken_as_resolved": "12%"}, "Young's modulus": {"bar": "missed, with an error in a change of 21% (23% among films), against a bar of 11% and 64% for predicting no change", "least_change_taken_as_resolved": "26%"}, "refractive index": {"bar": "missed, with an error in a change of 4.1% among films, against a bar of 3.5% and 19% for predicting no change", "least_change_taken_as_resolved": "7%"}, "dielectric constant κ": {"bar": "missed, with an error in a change of 37% (45% among films), against a bar of 15% and 90% for predicting no change", "least_change_taken_as_resolved": "57%"}, "Tauc gap": {"bar": "missed, with an error in a change of 23%, against a bar of 9% and 39% for predicting no change", "least_change_taken_as_resolved": "26%"}, "mean bond length": {"bar": "missed, with an error in a change of 2.7% among films, against a bar of 2% and 22% for predicting no change", "least_change_taken_as_resolved": "4%"}, "mean coordination number": {"bar": "missed, with an error in a change of 13% (15% among films), against a bar of 10% and 69% for predicting no change", "least_change_taken_as_resolved": "17%"}}}, "density_g_per_cm3": {"mean": 4.006, "standard_error": 0.048, "cells": 6}, "youngs_modulus_gpa": {"mean": 60.086, "standard_error": 2.323, "cells": 6}, "refractive_index": {"mean": 1.672, "standard_error": 0.005, "cells": 4}, "static_dielectric_constant": {"mean": 9.697, "standard_error": 0.358, "cells": 4}, "tauc_gap_ev": {"mean": 5.71, "standard_error": 0.051, "cells": 4}, "mean_coordination": {"mean": 5.382, "standard_error": 0.05, "cells": 6}, "mean_bond_length_angstrom": {"mean": 2.297, "standard_error": 0.005, "cells": 6}, "formation_energy_ev_per_atom": {"mean": -3.227, "standard_error": 0.005, "cells": 6}, "reuss_lower_bound_on_youngs_modulus_gpa": 54.677, "neighbours": {"Al": {"O": {"number": 4.095, "median_distance_angstrom": 1.761}}, "Ba": {"O": {"number": 7.457, "median_distance_angstrom": 2.801}}, "O": {"Al": {"number": 0.994, "median_distance_angstrom": 1.761}, "Ba": {"number": 2.026, "median_distance_angstrom": 2.801}, "Si": {"number": 0.728, "median_distance_angstrom": 1.629}}, "Si": {"O": {"number": 4.0, "median_distance_angstrom": 1.629}}}, "spectrum": {"note": "Near and below the gap it includes the defect states that so fast a quench leaves.", "photon_energy_ev": [4.7, 5.2, 5.7, 6.2, 6.7, 7.2, 7.7, 8.2, 8.7], "epsilon_2": [0.001, 0.008, 0.042, 0.139, 0.373, 0.741, 1.195, 1.659, 2.14]}, "notes_on_the_results": {"remarks": ["HSE06's highest filled and lowest empty levels at Γ, which may be a defect's, lie 5.11, 4.65, 5.08, 5.32 eV apart in the cells. It puts the six levels on each side of the gap 1.06 eV further apart, on average, than r²SCAN does.", "Tauc's line is fitted to the cells' mean r²SCAN spectrum of independent electrons, raised by that much, where α is 30,000 to 200,000 cm⁻¹. α first reaches 10,000 cm⁻¹ at 5.90 eV and 100,000 cm⁻¹ at 7.00 eV.", "The cells' own indices are 1.688, 1.665, 1.667, 1.669, and those cells' mean density is 3.989 g/cm³."]}, "run_times": ["melt and quench on the learned potential PET-MAD-S 1.6 (with VASP's single points, to correct its pressure), 6 runs (95 to 100 atoms): 5,259 to 7,315 s each on 4 vCPUs (AMD EPYC).", "r²SCAN+rVV10 relaxation in VASP, 6 runs (95 to 100 atoms): 296 to 1,931 s each on 16 vCPUs (AMD EPYC).", "r²SCAN response to a field in VASP, 4 runs (95 to 100 atoms): 1,229 to 2,161 s each on 16 vCPUs (AMD EPYC).", "r²SCAN+rVV10 force constants in VASP, 4 runs (95 to 100 atoms): 548 to 1,442 s each on 16 vCPUs (AMD EPYC).", "r²SCAN+rVV10 elastic constants in VASP, 6 runs (95 to 100 atoms): 780 to 2,576 s each on 16 vCPUs (AMD EPYC, Intel Xeon).", "HSE06 levels in VASP, 4 runs (95 to 100 atoms): 224 to 350 s each on 16 vCPUs (AMD EPYC, Intel Xeon).", "r²SCAN optical spectrum in VASP, 4 runs (95 to 100 atoms): 326 to 1,213 s each on 16 vCPUs (AMD EPYC, Intel Xeon)."]}